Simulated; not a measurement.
{"formula": "InSn2S3", "space_group": "Immm", "property": "electric field gradients and quadrupole couplings", "method": {"name": "r²SCAN", "program": "dft", "known_error": "In our tests on 74 crystals, 83 quadrupole couplings of various elements lay typically 10% from the measured ones, and within 25% four times in five, though small ones can be far off."}, "notes": ["The gradients are for atoms at rest. Vzz is the tensor's principal value of largest size. A coupling is the size of eQVzz/h, for the isotope's tabulated quadrupole moment Q (Stone, IAEA, INDC(NDS)-0833, 2021). A site's number counts its element's sites in the structure's order.", "Spin–orbit coupling is left out, which can move the gradients at and beside In and Sn. In our tests it moved some heavy elements' by next to nothing, and Bi's in Bi₂Se₃ by over half."], "caution": "Some of these results are doubtful; see the notes after them.", "values": {"sites": {"In": {"Vzz_1e21_V_per_m2": -0.21, "asymmetry": 0.19, "Vzz_axis": "along b (towards a neighbouring S)", "isotope": "115In", "quadrupole_coupling_size_MHz": 3.91, "highest_NQR_line_MHz": 0.649}, "Sn": {"Vzz_1e21_V_per_m2": null}, "S1": {"Vzz_1e21_V_per_m2": 1.48, "asymmetry": 0.23, "isotope": "33S", "quadrupole_coupling_size_MHz": 2.48, "highest_NQR_line_MHz": 1.25}, "S2": {"Vzz_1e21_V_per_m2": 0.45, "asymmetry": 0.1, "isotope": "33S", "quadrupole_coupling_size_MHz": 0.757, "highest_NQR_line_MHz": 0.379}}}, "structure": {"cell": {"a": 4.064, "b": 5.731, "c": 12.289}, "sites": [["In", "2a", 0, 0, 0], ["Sn", "4i", 0, 0, 0.3322], ["S", "2d", 0.5, 0, 0.5], ["S", "4j", 0.5, 0, 0.164]], "relaxed_in": "r²SCAN", "starting_structure": "a calculated one from the Alexandria database"}, "ground_state": {"method": "r²SCAN", "program": "dft", "energy_above_hull_meV_per_atom": 146, "magnetic_order": "none"}, "notes_on_the_results": {"notes": ["In 10²¹ V/m², Vzz comes out as −0.4 (asymmetry 0.25) at Sn. That isn't given as a value, since it changes much with the k-points.", "At In, a coarser mesh of k-points changes the gradient by 21%.", "By Löwdin's projections, In's p orbital along the axis of Vzz holds 0.44 electrons, and the two across it 0.44 each on average. These counts move charge from anions to cations, so they compare only between sites with like neighbours, and to about 0.03 electron. In our tests an imbalance of under 0.2 electron followed the gradient poorly.", "At S1 and S2, a coarser mesh of k-points may change the gradient by up to a quarter, or by 0.04 × 10²¹ V/m² where it is small."]}, "run_times": {"this_property": ["r²SCAN single point with electric field gradients (6 atoms, 3,000 k-points): 12 s on 16 vCPUs (AMD EPYC).", "r²SCAN single point with electric field gradients (6 atoms, 1,296 k-points): 20 s on 4 vCPUs (AMD EPYC).", "r²SCAN single point (6 atoms, 576 k-points): 16 s on 4 vCPUs (AMD EPYC).", "Together these used 5.6 vCPU-minutes."]}}